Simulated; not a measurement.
{"formula": "Ba2PdGa3Ge4", "space_group": "P-4m2", "property": "relaxed structure and formation energy", "method": {"name": "r²SCAN", "program": "dft", "known_error": "On alloys and other crystals with few anions or none in our tests, it missed measured formation enthalpies by 0.05 eV per atom and volumes by 1.5% on average. Its competing phases and elements may have used any of our builds. Put on one zero, their energies agreed within 0.13 meV per atom in nine of ten, but about one magnetic run in fifty ended in another state."}, "notes": ["A learned potential took the relaxation's first steps, and DFT finished it. No distortion of lower symmetry was looked for, except any that an order of spins or orbitals brings, so the crystal may be unstable against one.", "The hull is built from a list of measured and predicted phases of these elements, in the same method. Most of those were relaxed by a learned potential and then loosely by DFT, which in a few left the potential's cell as it was.", "In our tests the cohesive energies of 22 transition metals missed by 0.4 eV per atom on average, and a compound carries its elements' errors in proportion.", "The states at the Fermi level are averaged over about 0.1 eV.", "A label such as Ga1 counts that element's sites, in the structure's order.", "Our list of phases has no other structure of this formula, so none was compared."], "values": {"formation_energy_eV_per_atom": -0.472, "energy_above_hull_meV_per_atom": 93, "cohesive_energy_eV_per_atom": 3.69, "band_gap_eV": 0.0, "states_at_fermi_level_per_eV_per_atom": 0.31, "unenhanced_sommerfeld_coefficient_mJ_per_K2_per_mol_of_atoms": 0.72, "density_g_per_cm3": 6.57, "volume_Å3_per_atom": 22.27, "magnetic_order": "none", "dimensions_of_bonding": 3, "is_polar": false, "nearest_neighbours_Å": {"Ga–Ge": 2.62, "Pd–Ge": 2.64, "Ba–Pd": 3.46}, "neighbours": {"Ba": "2 Pd at 3.46 Å, 6 Ga (2 at 3.46 and 4 at 3.53 Å) and 8 Ge (4 at 3.50 and 4 at 3.52 Å) [1 more Ge at 3.84 Å]", "Pd": "4 Ge at 2.64 Å, 4 Ga at 3.27 Å and 4 Ba at 3.46 Å", "Ga1": "4 Ge at 2.64 Å, 4 Pd at 3.27 Å and 4 Ba at 3.46 Å", "Ga2": "5 Ge (1 at 2.62 and 4 at 2.66 Å) and 4 Ba at 3.53 Å", "Ge1 and Ge2": "4 Ga at 2.66 Å, 4 Ge at 3.27 Å and 4 Ba at 3.50 Å", "Ge3": "3 Ga (1 at 2.62 and 2 at 2.64 Å), 2 Pd at 2.64 Å and 4 Ba at 3.52 Å [1 more Ba at 3.84 Å]"}, "lowest_mixture_of_other_formulas": [{"formula": "BaGa2Ge2", "space_group": "Pnma", "share_of_atoms": 0.5, "formation_energy_eV_per_atom": -0.49, "structure_is_by_analogy": true}, {"formula": "BaGe2", "space_group": "Pnma", "share_of_atoms": 0.3, "formation_energy_eV_per_atom": -0.631, "structure_is_from": "the Materials Project"}, {"formula": "PdGa", "space_group": "P2_13", "share_of_atoms": 0.2, "formation_energy_eV_per_atom": -0.656, "structure_is_from": "the Materials Project"}], "energy_above_that_mixture_meV_per_atom": 93}, "structure": {"cell": {"a": 4.628, "c": 10.398}, "sites": [["Ba", "2g", 0, 0.5, 0.2473], ["Pd", "1a", 0, 0, 0], ["Ga", "1b", 0.5, 0.5, 0], ["Ga", "2g", 0, 0.5, 0.6259], ["Ge", "1c", 0.5, 0.5, 0.5], ["Ge", "1d", 0, 0, 0.5], ["Ge", "2g", 0, 0.5, 0.8776]], "relaxed_in": "r²SCAN", "before_relaxation": {"source": "a calculated one from the Alexandria database", "space_group": "P-4m2", "cell": {"a": 4.673, "c": 10.516}, "sites": [["Ba", "2g", 0, 0.5, 0.2466], ["Pd", "1a", 0, 0, 0], ["Ga", "1b", 0.5, 0.5, 0], ["Ga", "2g", 0, 0.5, 0.6277], ["Ge", "1c", 0.5, 0.5, 0.5], ["Ge", "1d", 0, 0, 0.5], ["Ge", "2g", 0, 0.5, 0.8797]]}}, "notes_on_the_results": {"notes": ["The formation energy is relative to bcc Ba, fcc Pd (ferromagnetic in r²SCAN, unlike the real metal; the moments lower that metal by about 10 meV per Pd atom), α-Ga and diamond Ge.", "No moments survive from a start with parallel spins."]}, "run_times": {"relaxation_and_ground_state": ["The learned potential PET-MAD, first guess at the structure, which DFT may not use (10 atoms): 12 s on 4 vCPUs (AMD EPYC).", "r²SCAN single point, 4 runs (10 atoms): from 10 s (144 k-points, light settings) to 27 s (384 k-points) on 4 vCPUs (AMD EPYC), summing to 72 s.", "r²SCAN relaxation (10 atoms, 192 k-points, 5 steps): 11 s on 16 vCPUs (AMD EPYC).", "r²SCAN single point with band energies (10 atoms, 196 k-points, bands at 121 k-points): 17 s on 16 vCPUs (AMD EPYC).", "Together these used 13 vCPU-minutes."]}}